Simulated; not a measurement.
{"material": "amorphous Y₀.₇Ta₀.₃O₁.₅₄N₀.₁₇ on GaN", "family": "amorphous insulators on GaN and silicon carbide", "design": {"channel": "GaN", "host": "Y", "guest": "Ta", "share": 0.3, "nitrogen": 0.1}, "what": "one periodic stack of amorphous Y₀.₇Ta₀.₃O₁.₅₄N₀.₁₇ and GaN(0001), with two interfaces", "formula": "Ga120Ta12Y28H18N128O69", "method": "Quenched from the melt with the learned potential PET-MAD, and partly relaxed in r²SCAN with the channel's inner planes held. The barriers use this stack's line-up, HSE06 edges for the channel, and dielectric-dependent PBE0 edges for the vibrating glass. The channel is two mirrored halves, whose backs are capped with hydrogen and face each other across a gap.", "check_against_measurements": {"summary": "Barriers for holes were compared with 18 photoemission values from three groups, mostly of simple oxides on GaN. A change of insulator within one group's values was 0.63 eV off, against 1.03 eV for predicting no change, but among the metal oxides alone it was hardly better than predicting no change. Barriers for electrons failed the same check (1.6 eV off, no better than no change), and oxynitrides, the interface's own dipole and the other properties are unchecked.", "properties": {"barrier for holes": {"bar": "missed, with an error in a change of 0.63 eV, where 0.5 was allowed and predicting no change gives 1.03", "least_change_taken_as_resolved": "0.65 eV"}}, "failed": {"barrier for electrons": "an error in a change of 1.63 eV, against a bar of 0.50 and 1.60 for predicting no change"}}, "known_limit": "Against 12 measured cases on GaN and SiC, ten of this method's conduction edges were within about 0.8 eV, as often high as low. MgO's was about 3 eV too low, and that of an oxide of Al and Ti 1.5 eV too high. So a change in the barrier for electrons between insulators was no better than predicting none.", "caveats": ["By our own rule, a cell is partly crystallised if its cations' strongest Bragg peak is over half a perfect crystal's. Glassy ones have 0.15 to 0.4 of it, and some lie between.", "The hybrid's gaps of these glasses can miss those of real films by about 2 eV either way. Silica's is 9.9 eV against a measured 8.9 (Afanas'ev and Stesmans, 2000), and MgO's barriers on GaN are 2.3 eV for holes and 0.1 for electrons, against a measured 1.2 and 2.8 (Supardan and colleagues, 2019)."], "quench_ps": 13.8, "partly_crystallised": false, "strongest_bragg_peak_of_the_cations": 0.429, "barriers_ev": {"electrons": 1.29, "holes": 0.828}, "r2scan_gap_at_one_k_point_ev": 2.31, "largest_force_left_ev_angstrom": 0.072, "structure_from_learned_potential": {"lattice_angstrom": [[9.567, 5.524, 0.0], [-9.567, 5.524, 0.0], [0.0, 0.0, 45.983]], "sites_fractional": [["Ga", 0.0003, 0.4936, 0.61], ["Ga", 0.1674, 0.8259, 0.6115], ["Ga", 0.9973, 0.9982, 0.6107], ["Ga", 0.1605, 0.3275, 0.6118], ["Ga", 0.3453, 0.6705, 0.6105], ["Ga", 0.3266, 0.1602, 0.6126], ["Ga", 0.4927, 0.4899, 0.6108], ["Ga", 0.6712, 0.8297, 0.6089], ["Ga", 0.4966, 0.9989, 0.61], ["Ga", 0.6576, 0.3245, 0.6124], ["Ga", 0.8352, 0.6625, 0.6005], ["Ga", 0.8264, 0.1605, 0.6115], ["N", 0.1695, 0.6618, 0.5967], ["N", 0.3277, 0.9954, 0.5967], ["N", 0.1644, 0.1631, 0.5966], ["N", 0.3305, 0.4958, 0.597], ["N", 0.5072, 0.8364, 0.5954], ["N", 0.494, 0.3255, 0.5968], ["N", 0.6635, 0.6573, 0.5957], ["N", 0.8333, 0.9984, 0.5957], ["N", 0.6641, 0.1651, 0.5961], ["N", 0.8299, 0.4919, 0.5966], ["N", 0.0019, 0.8314, 0.5961], ["N", 0.9947, 0.3255, 0.5963], ["Ga", 0.1675, 0.6663, 0.5543], ["Ga", 0.3329, 0.0002, 0.5543], ["Ga", 0.1673, 0.167, 0.5544], ["Ga", 0.3322, 0.4991, 0.5543], ["Ga", 0.5005, 0.8342, 0.5535], ["Ga", 0.4989, 0.3315, 0.5544], ["Ga", 0.6638, 0.6654, 0.5525], ["Ga", 0.8338, 0.0009, 0.5538], ["Ga", 0.6667, 0.1663, 0.5541], ["Ga", 0.8327, 0.4956, 0.553], ["Ga", 0.0033, 0.8363, 0.5529], ["Ga", 0.9995, 0.3313, 0.5542], ["N", 0.0, 0.5, 0.5398], ["N", 0.1667, 0.8333, 0.5398], ["N", 0.0, 0.0, 0.5398], ["N", 0.1667, 0.3333, 0.5398], ["N", 0.3333, 0.6667, 0.5398], ["N", 0.3333, 0.1667, 0.5398], ["N", 0.5, 0.5, 0.5398], ["N", 0.6667, 0.8333, 0.5398], ["N", 0.5, 0.0, 0.5398], ["N", 0.6667, 0.3333, 0.5398], ["N", 0.8333, 0.6667, 0.5398], ["N", 0.8333, 0.1667, 0.5398], ["Ga", 0.0, 0.5, 0.4972], ["Ga", 0.1667, 0.8333, 0.4972], ["Ga", 0.0, 0.0, 0.4972], ["Ga", 0.1667, 0.3333, 0.4972], ["Ga", 0.3333, 0.6667, 0.4972], ["Ga", 0.3333, 0.1667, 0.4972], ["Ga", 0.5, 0.5, 0.4972], ["Ga", 0.6667, 0.8333, 0.4972], ["Ga", 0.5, 0.0, 0.4972], ["Ga", 0.6667, 0.3333, 0.4972], ["Ga", 0.8333, 0.6667, 0.4972], ["Ga", 0.8333, 0.1667, 0.4972], ["N", 0.1667, 0.6667, 0.4833], ["N", 0.3333, 1.0, 0.4833], ["N", 0.1667, 0.1667, 0.4833], ["N", 0.3333, 0.5, 0.4833], ["N", 0.5, 0.8333, 0.4833], ["N", 0.5, 0.3333, 0.4833], ["N", 0.6667, 0.6667, 0.4833], ["N", 0.8333, 1.0, 0.4833], ["N", 0.6667, 0.1667, 0.4833], ["N", 0.8333, 0.5, 0.4833], ["N", 0.0, 0.8333, 0.4833], ["N", 1.0, 0.3333, 0.4833], ["Ga", 0.1667, 0.6667, 0.4407], ["Ga", 0.3333, 1.0, 0.4407], ["Ga", 0.1667, 0.1667, 0.4407], ["Ga", 0.3333, 0.5, 0.4407], ["Ga", 0.5, 0.8333, 0.4407], ["Ga", 0.5, 0.3333, 0.4407], ["Ga", 0.6667, 0.6667, 0.4407], ["Ga", 0.8333, 1.0, 0.4407], ["Ga", 0.6667, 0.1667, 0.4407], ["Ga", 0.8333, 0.5, 0.4407], ["Ga", 0.0, 0.8333, 0.4407], ["Ga", 1.0, 0.3333, 0.4407], ["N", 0.0, 0.5, 0.4268], ["N", 0.1667, 0.8333, 0.4268], ["N", 0.0, 0.0, 0.4268], ["N", 0.1667, 0.3333, 0.4268], ["N", 0.3333, 0.6667, 0.4268], ["N", 0.3333, 0.1667, 0.4268], ["N", 0.5, 0.5, 0.4268], ["N", 0.6667, 0.8333, 0.4268], ["N", 0.5, 0.0, 0.4268], ["N", 0.6667, 0.3333, 0.4268], ["N", 0.8333, 0.6667, 0.4268], ["N", 0.8333, 0.1667, 0.4268], ["Ga", 0.0, 0.5, 0.3843], ["Ga", 0.1667, 0.8333, 0.3843], ["Ga", 0.0, 0.0, 0.3843], ["Ga", 0.1667, 0.3333, 0.3843], ["Ga", 0.3333, 0.6667, 0.3843], ["Ga", 0.3333, 0.1667, 0.3843], ["Ga", 0.5, 0.5, 0.3843], ["Ga", 0.6667, 0.8333, 0.3843], ["Ga", 0.5, 0.0, 0.3843], ["Ga", 0.6667, 0.3333, 0.3843], ["Ga", 0.8333, 0.6667, 0.3843], ["Ga", 0.8333, 0.1667, 0.3843], ["N", 0.1667, 0.6667, 0.3703], ["N", 0.3333, 1.0, 0.3703], ["N", 0.1667, 0.1667, 0.3703], ["N", 0.3333, 0.5, 0.3703], ["N", 0.5, 0.8333, 0.3703], ["N", 0.5, 0.3333, 0.3703], ["N", 0.6667, 0.6667, 0.3703], ["N", 0.8333, 1.0, 0.3703], ["N", 0.6667, 0.1667, 0.3703], ["N", 0.8333, 0.5, 0.3703], ["N", 0.0, 0.8333, 0.3703], ["N", 1.0, 0.3333, 0.3703], ["H", 0.3333, 1.0, 0.3481], ["H", 0.1667, 0.1667, 0.3481], ["H", 0.3333, 0.5, 0.3481], ["H", 0.5, 0.8333, 0.3481], ["H", 0.6667, 0.6667, 0.3481], ["H", 0.6667, 0.1667, 0.3481], ["H", 0.8333, 0.5, 0.3481], ["H", 0.0, 0.8333, 0.3481], ["H", 1.0, 0.3333, 0.3481], ["Ga", 0.9958, 0.5033, 0.0058], ["Ga", 0.1667, 0.8419, 0.0013], ["Ga", 0.0015, 0.009, 0.998], ["Ga", 0.1628, 0.3398, 0.0008], ["Ga", 0.3343, 0.6699, 0.0], ["Ga", 0.3337, 0.1738, 0.9986], ["Ga", 0.5002, 0.5096, 0.9976], ["Ga", 0.6707, 0.8405, 0.9974], ["Ga", 0.5008, 0.0034, 0.0079], ["Ga", 0.6673, 0.3423, 0.001], ["Ga", 0.8368, 0.6753, 0.9985], ["Ga", 0.8344, 0.173, 0.9969], ["N", 0.1682, 0.6733, 0.0142], ["N", 0.3357, 0.0086, 0.0142], ["N", 0.168, 0.1718, 0.0134], ["N", 0.3342, 0.5056, 0.0143], ["N", 0.5029, 0.8369, 0.014], ["N", 0.4991, 0.3406, 0.0128], ["N", 0.6674, 0.6734, 0.0124], ["N", 0.8338, 0.0073, 0.0124], ["N", 0.6681, 0.1725, 0.0136], ["N", 0.829, 0.5073, 0.0157], ["N", 0.001, 0.8427, 0.0139], ["N", 0.9941, 0.334, 0.0152], ["Ga", 0.168, 0.6681, 0.0569], ["Ga", 0.332, 0.0015, 0.0574], ["Ga", 0.1664, 0.1667, 0.0559], ["Ga", 0.334, 0.5003, 0.0563], ["Ga", 0.501, 0.8317, 0.0571], ["Ga", 0.4994, 0.3347, 0.0557], ["Ga", 0.6667, 0.6672, 0.0553], ["Ga", 0.8337, 0.0009, 0.0553], ["Ga", 0.6698, 0.1695, 0.0569], ["Ga", 0.8319, 0.5016, 0.0574], ["Ga", 0.999, 0.8345, 0.0561], ["Ga", 0.9993, 0.332, 0.0571], ["N", 0.0, 0.5, 0.0704], ["N", 0.1667, 0.8333, 0.0704], ["N", 0.0, 0.0, 0.0704], ["N", 0.1667, 0.3333, 0.0704], ["N", 0.3333, 0.6667, 0.0704], ["N", 0.3333, 0.1667, 0.0704], ["N", 0.5, 0.5, 0.0704], ["N", 0.6667, 0.8333, 0.0704], ["N", 0.5, 0.0, 0.0704], ["N", 0.6667, 0.3333, 0.0704], ["N", 0.8333, 0.6667, 0.0704], ["N", 0.8333, 0.1667, 0.0704], ["Ga", 0.0, 0.5, 0.113], ["Ga", 0.1667, 0.8333, 0.113], ["Ga", 0.0, 0.0, 0.113], ["Ga", 0.1667, 0.3333, 0.113], ["Ga", 0.3333, 0.6667, 0.113], ["Ga", 0.3333, 0.1667, 0.113], ["Ga", 0.5, 0.5, 0.113], ["Ga", 0.6667, 0.8333, 0.113], ["Ga", 0.5, 0.0, 0.113], ["Ga", 0.6667, 0.3333, 0.113], ["Ga", 0.8333, 0.6667, 0.113], ["Ga", 0.8333, 0.1667, 0.113], ["N", 0.1667, 0.6667, 0.1269], ["N", 0.3333, 1.0, 0.1269], ["N", 0.1667, 0.1667, 0.1269], ["N", 0.3333, 0.5, 0.1269], ["N", 0.5, 0.8333, 0.1269], ["N", 0.5, 0.3333, 0.1269], ["N", 0.6667, 0.6667, 0.1269], ["N", 0.8333, 1.0, 0.1269], ["N", 0.6667, 0.1667, 0.1269], ["N", 0.8333, 0.5, 0.1269], ["N", 0.0, 0.8333, 0.1269], ["N", 1.0, 0.3333, 0.1269], ["Ga", 0.1667, 0.6667, 0.1694], ["Ga", 0.3333, 1.0, 0.1694], ["Ga", 0.1667, 0.1667, 0.1694], ["Ga", 0.3333, 0.5, 0.1694], ["Ga", 0.5, 0.8333, 0.1694], ["Ga", 0.5, 0.3333, 0.1694], ["Ga", 0.6667, 0.6667, 0.1694], ["Ga", 0.8333, 1.0, 0.1694], ["Ga", 0.6667, 0.1667, 0.1694], ["Ga", 0.8333, 0.5, 0.1694], ["Ga", 0.0, 0.8333, 0.1694], ["Ga", 1.0, 0.3333, 0.1694], ["N", 0.0, 0.5, 0.1834], ["N", 0.1667, 0.8333, 0.1834], ["N", 0.0, 0.0, 0.1834], ["N", 0.1667, 0.3333, 0.1834], ["N", 0.3333, 0.6667, 0.1834], ["N", 0.3333, 0.1667, 0.1834], ["N", 0.5, 0.5, 0.1834], ["N", 0.6667, 0.8333, 0.1834], ["N", 0.5, 0.0, 0.1834], ["N", 0.6667, 0.3333, 0.1834], ["N", 0.8333, 0.6667, 0.1834], ["N", 0.8333, 0.1667, 0.1834], ["Ga", 0.0, 0.5, 0.2259], ["Ga", 0.1667, 0.8333, 0.2259], ["Ga", 0.0, 0.0, 0.2259], ["Ga", 0.1667, 0.3333, 0.2259], ["Ga", 0.3333, 0.6667, 0.2259], ["Ga", 0.3333, 0.1667, 0.2259], ["Ga", 0.5, 0.5, 0.2259], ["Ga", 0.6667, 0.8333, 0.2259], ["Ga", 0.5, 0.0, 0.2259], ["Ga", 0.6667, 0.3333, 0.2259], ["Ga", 0.8333, 0.6667, 0.2259], ["Ga", 0.8333, 0.1667, 0.2259], ["N", 0.1667, 0.6667, 0.2398], ["N", 0.3333, 1.0, 0.2398], ["N", 0.1667, 0.1667, 0.2398], ["N", 0.3333, 0.5, 0.2398], ["N", 0.5, 0.8333, 0.2398], ["N", 0.5, 0.3333, 0.2398], ["N", 0.6667, 0.6667, 0.2398], ["N", 0.8333, 1.0, 0.2398], ["N", 0.6667, 0.1667, 0.2398], ["N", 0.8333, 0.5, 0.2398], ["N", 0.0, 0.8333, 0.2398], ["N", 1.0, 0.3333, 0.2398], ["H", 0.3333, 1.0, 0.262], ["H", 0.1667, 0.1667, 0.262], ["H", 0.3333, 0.5, 0.262], ["H", 0.5, 0.8333, 0.262], ["H", 0.6667, 0.6667, 0.262], ["H", 0.6667, 0.1667, 0.262], ["H", 0.8333, 0.5, 0.262], ["H", 0.0, 0.8333, 0.262], ["H", 1.0, 0.3333, 0.262], ["O", 0.0364, 0.4836, 0.7782], ["O", 0.142, 0.7172, 0.8146], ["Y", 0.6981, 0.6355, 0.6693], ["O", 0.4866, 0.5197, 0.9572], ["Y", 0.0928, 0.9323, 0.9292], ["O", 0.2824, 0.5492, 0.8177], ["O", 0.2414, 0.004, 0.8346], ["Ta", 0.8274, 0.3603, 0.7844], ["O", 0.4899, 0.0043, 0.6496], ["O", 0.8251, 0.0213, 0.8225], ["Y", 0.3023, 0.348, 0.9379], ["N", 0.7553, 0.4765, 0.7981], ["O", 0.6243, 0.646, 0.8984], ["O", 0.4844, 0.9223, 0.7788], ["Y", 0.7406, 0.3581, 0.8573], ["O", 0.6587, 0.5023, 0.8513], ["O", 0.0967, 0.6354, 0.7146], ["O", 0.7799, 0.9685, 0.712], ["N", 0.0279, 0.4407, 0.9162], ["Ta", 0.918, 0.6261, 0.7262], ["Ta", 0.4449, 0.6775, 0.7242], ["O", 0.0766, 0.5715, 0.8593], ["O", 0.3428, 0.692, 0.9604], ["Y", 0.8031, 0.6367, 0.9174], ["Y", 0.0648, 0.8724, 0.7952], ["O", 0.4197, 0.2509, 0.7801], ["Ta", 0.5652, 0.0151, 0.8755], ["O", 0.6694, 0.8564, 0.957], ["O", 0.6473, 0.316, 0.652], ["Y", 0.8251, 0.3426, 0.6791], ["O", 0.7538, 0.165, 0.8663], ["O", 0.8576, 0.6957, 0.9595], ["O", 0.6458, 0.2094, 0.7743], ["O", 0.8686, 0.7645, 0.8267], ["Y", 0.1177, 0.4275, 0.7375], ["O", 0.9694, 0.5074, 0.966], ["O", 0.1832, 0.8598, 0.9617], ["Y", 0.19, 0.6358, 0.671], ["O", 0.2942, 0.5246, 0.7026], ["N", 0.895, 0.3549, 0.8247], ["Y", 0.3205, 0.3471, 0.6797], ["O", 0.6031, 0.6803, 0.7043], ["O", 0.3139, 0.153, 0.6533], ["O", 0.245, 0.0157, 0.8922], ["Y", 0.8366, 0.0131, 0.9293], ["O", 0.3429, 0.3052, 0.8426], ["Ta", 0.9418, 0.2037, 0.8467], ["O", 0.1513, 0.3522, 0.9621], ["O", 0.6502, 0.1458, 0.7045], ["Y", 0.4784, 0.7322, 0.7964], ["O", 0.8038, 0.1413, 0.6517], ["Y", 0.2597, 0.1433, 0.7422], ["Y", 0.7824, 0.8561, 0.8641], ["Ta", 0.6984, 0.5998, 0.8156], ["O", 0.0407, 0.7307, 0.9068], ["O", 0.5931, 0.6967, 0.8359], ["O", 0.2346, 0.3359, 0.7525], ["Y", 0.5155, 0.2245, 0.9283], ["O", 0.4574, 0.3038, 0.7149], ["O", 0.5031, 0.0389, 0.9109], ["Ta", 0.9439, 0.0945, 0.788], ["O", 0.8869, 0.86, 0.9058], ["N", 0.8242, 0.189, 0.9548], ["O", 0.9329, 0.0799, 0.8767], ["Y", 0.1533, 0.6725, 0.9415], ["N", 0.8781, 0.9041, 0.7695], ["O", 0.5019, 0.4852, 0.6509], ["O", 0.8279, 0.5496, 0.689], ["O", 0.9904, 0.9863, 0.6501], ["Y", 0.5932, 0.4021, 0.7541], ["O", 0.3422, 0.183, 0.9576], ["Y", 0.4705, 0.5041, 0.8684], ["O", 0.1477, 0.1452, 0.7019], ["Y", 0.5951, 0.9133, 0.6712], ["O", 0.154, 0.8027, 0.6514], ["O", 0.7457, 0.3829, 0.9069], ["O", 0.538, 0.5418, 0.7897], ["O", 0.6408, 0.9056, 0.8925], ["O", 0.2791, 0.7087, 0.8991], ["Ta", 0.8556, 0.3602, 0.9403], ["O", 0.6798, 0.3444, 0.9606], ["Ta", 0.1038, 0.5332, 0.8179], ["O", 0.8724, 0.1889, 0.765], ["Ta", 0.163, 0.5078, 0.8887], ["N", 0.4461, 0.8352, 0.7112], ["O", 0.6918, 0.81, 0.648], ["Y", 0.478, 0.147, 0.6815], ["N", 0.0621, 0.2523, 0.8131], ["Y", 0.267, 0.8234, 0.7432], ["O", 0.1501, 0.3114, 0.6514], ["O", 0.0345, 0.7437, 0.7571], ["Ta", 0.3465, 0.1566, 0.8626], ["Y", 0.5004, 0.7088, 0.9288], ["O", 0.923, 0.8073, 0.708], ["O", 0.8288, 0.4366, 0.7425], ["Y", 0.9674, 0.1382, 0.6795], ["Y", 0.6529, 0.0387, 0.7428], ["O", 0.1213, 0.0958, 0.7836], ["O", 0.3287, 0.5019, 0.9029], ["N", 0.5208, 0.1712, 0.8535], ["O", 0.3835, 0.7053, 0.6494], ["Y", 0.1263, 0.9515, 0.6781], ["O", 0.4272, 0.8877, 0.8503], ["O", 0.0001, 0.4841, 0.6495], ["O", 0.9797, 0.3143, 0.7033], ["O", 0.3212, 0.6422, 0.7575], ["Y", 0.1952, 0.8084, 0.8668], ["Y", 0.4408, 0.0744, 0.8009], ["O", 0.6027, 0.7803, 0.7545], ["O", 0.418, 0.3004, 0.897], ["O", 0.2891, 0.9903, 0.7117], ["O", 0.2666, 0.9732, 0.7724], ["Y", 0.2882, 0.3379, 0.7976], ["Ta", 0.7845, 0.8203, 0.7352], ["O", 0.7484, 0.6257, 0.7436], ["O", 0.0031, 0.0278, 0.9576], ["O", 0.1096, 0.3496, 0.8649]]}, "structure_after_r2scan": {"lattice_angstrom": [[9.567, 5.524, 0.0], [-9.567, 5.524, 0.0], [0.0, 0.0, 45.983]], "sites_fractional": [["Ga", 0.0008, 0.4924, 0.61], ["Ga", 0.1677, 0.8237, 0.6118], ["Ga", 0.9988, 0.9969, 0.6107], ["Ga", 0.1624, 0.3264, 0.6118], ["Ga", 0.345, 0.6688, 0.6105], ["Ga", 0.328, 0.1589, 0.6127], ["Ga", 0.4942, 0.4889, 0.6109], ["Ga", 0.6718, 0.8278, 0.6094], ["Ga", 0.4977, 0.9973, 0.6102], ["Ga", 0.6587, 0.323, 0.6123], ["Ga", 0.8359, 0.662, 0.6003], ["Ga", 0.828, 0.1593, 0.6114], ["N", 0.1697, 0.6604, 0.5965], ["N", 0.3288, 0.9938, 0.5969], ["N", 0.1659, 0.1621, 0.5966], ["N", 0.3319, 0.4947, 0.597], ["N", 0.508, 0.8351, 0.5957], ["N", 0.4952, 0.3244, 0.5968], ["N", 0.6639, 0.6564, 0.5957], ["N", 0.8342, 0.9966, 0.5959], ["N", 0.6652, 0.1635, 0.5962], ["N", 0.8306, 0.4911, 0.5967], ["N", 0.0032, 0.8305, 0.5961], ["N", 0.9963, 0.3245, 0.5964], ["Ga", 0.1677, 0.6663, 0.5543], ["Ga", 0.333, 0.0, 0.5545], ["Ga", 0.1675, 0.167, 0.5545], ["Ga", 0.3323, 0.4989, 0.5545], ["Ga", 0.5008, 0.8342, 0.5538], ["Ga", 0.4989, 0.3314, 0.5546], ["Ga", 0.6636, 0.6653, 0.5527], ["Ga", 0.8338, 0.0007, 0.554], ["Ga", 0.6667, 0.166, 0.5542], ["Ga", 0.8326, 0.4953, 0.5531], ["Ga", 0.0037, 0.8365, 0.553], ["Ga", 0.9997, 0.3311, 0.5543], ["N", 0.0, 0.5, 0.5398], ["N", 0.1667, 0.8333, 0.5398], ["N", 0.0, 0.0, 0.5398], ["N", 0.1667, 0.3333, 0.5398], ["N", 0.3333, 0.6667, 0.5398], ["N", 0.3333, 0.1667, 0.5398], ["N", 0.5, 0.5, 0.5398], ["N", 0.6667, 0.8333, 0.5398], ["N", 0.5, 0.0, 0.5398], ["N", 0.6667, 0.3333, 0.5398], ["N", 0.8333, 0.6667, 0.5398], ["N", 0.8333, 0.1667, 0.5398], ["Ga", 0.0, 0.5, 0.4972], ["Ga", 0.1667, 0.8333, 0.4972], ["Ga", 0.0, 0.0, 0.4972], ["Ga", 0.1667, 0.3333, 0.4972], ["Ga", 0.3333, 0.6667, 0.4972], ["Ga", 0.3333, 0.1667, 0.4972], ["Ga", 0.5, 0.5, 0.4972], ["Ga", 0.6667, 0.8333, 0.4972], ["Ga", 0.5, 0.0, 0.4972], ["Ga", 0.6667, 0.3333, 0.4972], ["Ga", 0.8333, 0.6667, 0.4972], ["Ga", 0.8333, 0.1667, 0.4972], ["N", 0.1667, 0.6667, 0.4833], ["N", 0.3333, 1.0, 0.4833], ["N", 0.1667, 0.1667, 0.4833], ["N", 0.3333, 0.5, 0.4833], ["N", 0.5, 0.8333, 0.4833], ["N", 0.5, 0.3333, 0.4833], ["N", 0.6667, 0.6667, 0.4833], ["N", 0.8333, 1.0, 0.4833], ["N", 0.6667, 0.1667, 0.4833], ["N", 0.8333, 0.5, 0.4833], ["N", 0.0, 0.8333, 0.4833], ["N", 1.0, 0.3333, 0.4833], ["Ga", 0.1667, 0.6667, 0.4407], ["Ga", 0.3333, 1.0, 0.4407], ["Ga", 0.1667, 0.1667, 0.4407], ["Ga", 0.3333, 0.5, 0.4407], ["Ga", 0.5, 0.8333, 0.4407], ["Ga", 0.5, 0.3333, 0.4407], ["Ga", 0.6667, 0.6667, 0.4407], ["Ga", 0.8333, 1.0, 0.4407], ["Ga", 0.6667, 0.1667, 0.4407], ["Ga", 0.8333, 0.5, 0.4407], ["Ga", 0.0, 0.8333, 0.4407], ["Ga", 1.0, 0.3333, 0.4407], ["N", 0.0, 0.5, 0.4268], ["N", 0.1667, 0.8333, 0.4268], ["N", 0.0, 0.0, 0.4268], ["N", 0.1667, 0.3333, 0.4268], ["N", 0.3333, 0.6667, 0.4268], ["N", 0.3333, 0.1667, 0.4268], ["N", 0.5, 0.5, 0.4268], ["N", 0.6667, 0.8333, 0.4268], ["N", 0.5, 0.0, 0.4268], ["N", 0.6667, 0.3333, 0.4268], ["N", 0.8333, 0.6667, 0.4268], ["N", 0.8333, 0.1667, 0.4268], ["Ga", 0.0, 0.5, 0.3843], ["Ga", 0.1667, 0.8333, 0.3843], ["Ga", 0.0, 0.0, 0.3843], ["Ga", 0.1667, 0.3333, 0.3843], ["Ga", 0.3333, 0.6667, 0.3843], ["Ga", 0.3333, 0.1667, 0.3843], ["Ga", 0.5, 0.5, 0.3843], ["Ga", 0.6667, 0.8333, 0.3843], ["Ga", 0.5, 0.0, 0.3843], ["Ga", 0.6667, 0.3333, 0.3843], ["Ga", 0.8333, 0.6667, 0.3843], ["Ga", 0.8333, 0.1667, 0.3843], ["N", 0.1667, 0.6667, 0.3703], ["N", 0.3333, 1.0, 0.3703], ["N", 0.1667, 0.1667, 0.3703], ["N", 0.3333, 0.5, 0.3703], ["N", 0.5, 0.8333, 0.3703], ["N", 0.5, 0.3333, 0.3703], ["N", 0.6667, 0.6667, 0.3703], ["N", 0.8333, 1.0, 0.3703], ["N", 0.6667, 0.1667, 0.3703], ["N", 0.8333, 0.5, 0.3703], ["N", 0.0, 0.8333, 0.3703], ["N", 1.0, 0.3333, 0.3703], ["H", 0.3333, 1.0, 0.3481], ["H", 0.1667, 0.1667, 0.3481], ["H", 0.3333, 0.5, 0.3481], ["H", 0.5, 0.8333, 0.3481], ["H", 0.6667, 0.6667, 0.3481], ["H", 0.6667, 0.1667, 0.3481], ["H", 0.8333, 0.5, 0.3481], ["H", 0.0, 0.8333, 0.3481], ["H", 1.0, 0.3333, 0.3481], ["Ga", 0.9959, 0.5022, 0.0054], ["Ga", 0.1669, 0.8406, 0.001], ["Ga", 0.0024, 0.0085, 0.9977], ["Ga", 0.164, 0.3388, 0.0007], ["Ga", 0.3348, 0.6691, 0.9999], ["Ga", 0.335, 0.1735, 0.9984], ["Ga", 0.5007, 0.5091, 0.9977], ["Ga", 0.6711, 0.8399, 0.9972], ["Ga", 0.5014, 0.0029, 0.0074], ["Ga", 0.6676, 0.3417, 0.0005], ["Ga", 0.8371, 0.6744, 0.998], ["Ga", 0.8349, 0.1722, 0.9968], ["N", 0.1681, 0.6722, 0.0142], ["N", 0.336, 0.0076, 0.0141], ["N", 0.1689, 0.1708, 0.0135], ["N", 0.3348, 0.5051, 0.0144], ["N", 0.5034, 0.8367, 0.0139], ["N", 0.5001, 0.3405, 0.0129], ["N", 0.6685, 0.6733, 0.0124], ["N", 0.8346, 0.0068, 0.0123], ["N", 0.6685, 0.1722, 0.0136], ["N", 0.8298, 0.5068, 0.0154], ["N", 0.0013, 0.8419, 0.0137], ["N", 0.9952, 0.3337, 0.0151], ["Ga", 0.1679, 0.6679, 0.0567], ["Ga", 0.3321, 0.0015, 0.0572], ["Ga", 0.1664, 0.1665, 0.0558], ["Ga", 0.3339, 0.5002, 0.0562], ["Ga", 0.5011, 0.8317, 0.0568], ["Ga", 0.4995, 0.3348, 0.0556], ["Ga", 0.6669, 0.6672, 0.0552], ["Ga", 0.8338, 0.0009, 0.0552], ["Ga", 0.6697, 0.1695, 0.0568], ["Ga", 0.8319, 0.5016, 0.0571], ["Ga", 0.999, 0.8344, 0.0559], ["Ga", 0.9993, 0.332, 0.0569], ["N", 0.0, 0.5, 0.0704], ["N", 0.1667, 0.8333, 0.0704], ["N", 0.0, 0.0, 0.0704], ["N", 0.1667, 0.3333, 0.0704], ["N", 0.3333, 0.6667, 0.0704], ["N", 0.3333, 0.1667, 0.0704], ["N", 0.5, 0.5, 0.0704], ["N", 0.6667, 0.8333, 0.0704], ["N", 0.5, 0.0, 0.0704], ["N", 0.6667, 0.3333, 0.0704], ["N", 0.8333, 0.6667, 0.0704], ["N", 0.8333, 0.1667, 0.0704], ["Ga", 0.0, 0.5, 0.113], ["Ga", 0.1667, 0.8333, 0.113], ["Ga", 0.0, 0.0, 0.113], ["Ga", 0.1667, 0.3333, 0.113], ["Ga", 0.3333, 0.6667, 0.113], ["Ga", 0.3333, 0.1667, 0.113], ["Ga", 0.5, 0.5, 0.113], ["Ga", 0.6667, 0.8333, 0.113], ["Ga", 0.5, 0.0, 0.113], ["Ga", 0.6667, 0.3333, 0.113], ["Ga", 0.8333, 0.6667, 0.113], ["Ga", 0.8333, 0.1667, 0.113], ["N", 0.1667, 0.6667, 0.1269], ["N", 0.3333, 1.0, 0.1269], ["N", 0.1667, 0.1667, 0.1269], ["N", 0.3333, 0.5, 0.1269], ["N", 0.5, 0.8333, 0.1269], ["N", 0.5, 0.3333, 0.1269], ["N", 0.6667, 0.6667, 0.1269], ["N", 0.8333, 1.0, 0.1269], ["N", 0.6667, 0.1667, 0.1269], ["N", 0.8333, 0.5, 0.1269], ["N", 0.0, 0.8333, 0.1269], ["N", 1.0, 0.3333, 0.1269], ["Ga", 0.1667, 0.6667, 0.1694], ["Ga", 0.3333, 1.0, 0.1694], ["Ga", 0.1667, 0.1667, 0.1694], ["Ga", 0.3333, 0.5, 0.1694], ["Ga", 0.5, 0.8333, 0.1694], ["Ga", 0.5, 0.3333, 0.1694], ["Ga", 0.6667, 0.6667, 0.1694], ["Ga", 0.8333, 1.0, 0.1694], ["Ga", 0.6667, 0.1667, 0.1694], ["Ga", 0.8333, 0.5, 0.1694], ["Ga", 0.0, 0.8333, 0.1694], ["Ga", 1.0, 0.3333, 0.1694], ["N", 0.0, 0.5, 0.1834], ["N", 0.1667, 0.8333, 0.1834], ["N", 0.0, 0.0, 0.1834], ["N", 0.1667, 0.3333, 0.1834], ["N", 0.3333, 0.6667, 0.1834], ["N", 0.3333, 0.1667, 0.1834], ["N", 0.5, 0.5, 0.1834], ["N", 0.6667, 0.8333, 0.1834], ["N", 0.5, 0.0, 0.1834], ["N", 0.6667, 0.3333, 0.1834], ["N", 0.8333, 0.6667, 0.1834], ["N", 0.8333, 0.1667, 0.1834], ["Ga", 0.0, 0.5, 0.2259], ["Ga", 0.1667, 0.8333, 0.2259], ["Ga", 0.0, 0.0, 0.2259], ["Ga", 0.1667, 0.3333, 0.2259], ["Ga", 0.3333, 0.6667, 0.2259], ["Ga", 0.3333, 0.1667, 0.2259], ["Ga", 0.5, 0.5, 0.2259], ["Ga", 0.6667, 0.8333, 0.2259], ["Ga", 0.5, 0.0, 0.2259], ["Ga", 0.6667, 0.3333, 0.2259], ["Ga", 0.8333, 0.6667, 0.2259], ["Ga", 0.8333, 0.1667, 0.2259], ["N", 0.1667, 0.6667, 0.2398], ["N", 0.3333, 1.0, 0.2398], ["N", 0.1667, 0.1667, 0.2398], ["N", 0.3333, 0.5, 0.2398], ["N", 0.5, 0.8333, 0.2398], ["N", 0.5, 0.3333, 0.2398], ["N", 0.6667, 0.6667, 0.2398], ["N", 0.8333, 1.0, 0.2398], ["N", 0.6667, 0.1667, 0.2398], ["N", 0.8333, 0.5, 0.2398], ["N", 0.0, 0.8333, 0.2398], ["N", 1.0, 0.3333, 0.2398], ["H", 0.3333, 1.0, 0.262], ["H", 0.1667, 0.1667, 0.262], ["H", 0.3333, 0.5, 0.262], ["H", 0.5, 0.8333, 0.262], ["H", 0.6667, 0.6667, 0.262], ["H", 0.6667, 0.1667, 0.262], ["H", 0.8333, 0.5, 0.262], ["H", 0.0, 0.8333, 0.262], ["H", 1.0, 0.3333, 0.262], ["O", 0.0403, 0.4791, 0.7785], ["O", 0.1469, 0.714, 0.8142], ["Y", 0.7009, 0.632, 0.6699], ["O", 0.4867, 0.5179, 0.9576], ["Y", 0.0911, 0.9264, 0.9289], ["O", 0.2894, 0.5473, 0.8182], ["O", 0.2432, 0.9989, 0.8351], ["Ta", 0.8309, 0.3548, 0.7851], ["O", 0.4934, 0.0024, 0.6498], ["O", 0.8374, 0.0208, 0.8224], ["Y", 0.3062, 0.3459, 0.9375], ["N", 0.7545, 0.4655, 0.8003], ["O", 0.623, 0.6409, 0.8994], ["O", 0.4877, 0.9178, 0.7793], ["Y", 0.7434, 0.3552, 0.8567], ["O", 0.6679, 0.5058, 0.8534], ["O", 0.0987, 0.6288, 0.7155], ["O", 0.7838, 0.9638, 0.7113], ["N", 0.0265, 0.4351, 0.9157], ["Ta", 0.9216, 0.623, 0.7271], ["Ta", 0.4493, 0.6731, 0.7248], ["O", 0.0835, 0.5697, 0.8591], ["O", 0.3422, 0.6883, 0.9605], ["Y", 0.8018, 0.6307, 0.9168], ["Y", 0.0715, 0.8725, 0.7953], ["O", 0.4272, 0.248, 0.7801], ["Ta", 0.5676, 0.0112, 0.8755], ["O", 0.6689, 0.8546, 0.9571], ["O", 0.6499, 0.3132, 0.652], ["Y", 0.8267, 0.3381, 0.679], ["O", 0.7541, 0.1575, 0.8648], ["O", 0.8586, 0.6912, 0.9591], ["O", 0.6521, 0.2005, 0.7752], ["O", 0.8724, 0.7621, 0.8258], ["Y", 0.1213, 0.4238, 0.7376], ["O", 0.9703, 0.5032, 0.9656], ["O", 0.1824, 0.8555, 0.9616], ["Y", 0.1889, 0.6282, 0.6715], ["O", 0.2975, 0.5225, 0.7028], ["N", 0.9031, 0.3529, 0.8256], ["Y", 0.3246, 0.3452, 0.6801], ["O", 0.6056, 0.6668, 0.706], ["O", 0.3173, 0.1509, 0.6533], ["O", 0.2472, 0.0127, 0.8928], ["Y", 0.8364, 0.0101, 0.9287], ["O", 0.3523, 0.3038, 0.8422], ["Ta", 0.9484, 0.2038, 0.8467], ["O", 0.1541, 0.3457, 0.9621], ["O", 0.653, 0.1387, 0.7044], ["Y", 0.4837, 0.7288, 0.7968], ["O", 0.8084, 0.1405, 0.6516], ["Y", 0.2655, 0.1403, 0.7424], ["Y", 0.7875, 0.8557, 0.8639], ["Ta", 0.7025, 0.5954, 0.8166], ["O", 0.0406, 0.7265, 0.9062], ["O", 0.5979, 0.6936, 0.8363], ["O", 0.2411, 0.3333, 0.7522], ["Y", 0.5169, 0.219, 0.9275], ["O", 0.4616, 0.3006, 0.7151], ["O", 0.5094, 0.0332, 0.9116], ["Ta", 0.9551, 0.096, 0.788], ["O", 0.8863, 0.8549, 0.9058], ["N", 0.8231, 0.1852, 0.955], ["O", 0.9357, 0.0789, 0.8775], ["Y", 0.1528, 0.6678, 0.941], ["N", 0.8927, 0.9115, 0.7681], ["O", 0.5048, 0.4836, 0.651], ["O", 0.8256, 0.5416, 0.6906], ["O", 0.9946, 0.9846, 0.6501], ["Y", 0.5973, 0.403, 0.7545], ["O", 0.347, 0.1823, 0.9578], ["Y", 0.4725, 0.5015, 0.8685], ["O", 0.1518, 0.1423, 0.702], ["Y", 0.6014, 0.9158, 0.6719], ["O", 0.1525, 0.7977, 0.6515], ["O", 0.7447, 0.3759, 0.9065], ["O", 0.5434, 0.5385, 0.7901], ["O", 0.6444, 0.9016, 0.8923], ["O", 0.2807, 0.7055, 0.8998], ["Ta", 0.8558, 0.3557, 0.94], ["O", 0.6799, 0.3415, 0.9604], ["Ta", 0.1102, 0.5302, 0.8177], ["O", 0.8815, 0.1883, 0.7649], ["Ta", 0.165, 0.5041, 0.8887], ["N", 0.4529, 0.8312, 0.7117], ["O", 0.6919, 0.8068, 0.6485], ["Y", 0.4806, 0.1448, 0.6819], ["N", 0.0701, 0.2567, 0.8133], ["Y", 0.2717, 0.8193, 0.7438], ["O", 0.1547, 0.3108, 0.6515], ["O", 0.0417, 0.7442, 0.7572], ["Ta", 0.3475, 0.1529, 0.8628], ["Y", 0.5001, 0.7073, 0.9284], ["O", 0.9255, 0.8005, 0.7079], ["O", 0.8303, 0.435, 0.7444], ["Y", 0.9721, 0.1366, 0.6795], ["Y", 0.6581, 0.0333, 0.7434], ["O", 0.1331, 0.0986, 0.7853], ["O", 0.3326, 0.5014, 0.9032], ["N", 0.5219, 0.1658, 0.855], ["O", 0.3796, 0.6995, 0.6493], ["Y", 0.1288, 0.9479, 0.6785], ["O", 0.4302, 0.8825, 0.8503], ["O", 0.9995, 0.4814, 0.6494], ["O", 0.9852, 0.3145, 0.7029], ["O", 0.326, 0.6379, 0.7579], ["Y", 0.199, 0.8053, 0.8666], ["Y", 0.4453, 0.071, 0.8012], ["O", 0.6101, 0.7824, 0.7547], ["O", 0.417, 0.2965, 0.8972], ["O", 0.2924, 0.9858, 0.7116], ["O", 0.2728, 0.9721, 0.7723], ["Y", 0.2961, 0.3378, 0.7975], ["Ta", 0.7904, 0.8189, 0.7353], ["O", 0.7584, 0.6282, 0.7461], ["O", 0.0022, 0.0227, 0.9574], ["O", 0.1167, 0.3449, 0.8658]]}, "definitions": "The barrier for holes is the channel's valence edge less the insulator's, and that for electrons is the insulator's conduction edge less the channel's. By our own rule, the glass's valence edge passes over one filled level for every 20 anions, which in oxides usually puts it 0.2 to 0.7 eV under the highest, and with nitrogen can put it further. Its conduction edge passes over up to as many empty levels that are spread over fewer than ten atoms.", "run_times": ["r²SCAN and HSE06 on the channel's crystal (4 atoms): 11 s on 16 vCPUs (Intel Xeon).", "melt, quench and vibrations of the glass with PET-MAD, 6 runs (98 atoms): 723 to 1,989 s each on 4 vCPUs (AMD EPYC, Intel Xeon).", "r²SCAN relaxation of the glass in the DFT code, 6 runs (98 atoms): 252 to 1,054 s each on 16 vCPUs (AMD EPYC, Intel Xeon).", "levels of the glass in the DFT code, once with HSE06 and twice with dielectric-dependent PBE0, 6 runs (98 atoms): 212 to 348 s each on 16 vCPUs (AMD EPYC, Intel Xeon).", "melt and quench of the insulator on the channel with PET-MAD, 10 runs (285 atoms): 1,386 to 3,590 s each on 16 vCPUs (AMD EPYC).", "r²SCAN relaxation of the stack in the DFT code, 10 runs (375 atoms): 391 to 868 s each on 16 vCPUs (AMD EPYC, Intel Xeon)."]}